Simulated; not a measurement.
{"formula": "C17H10AgF5N4O2", "space_group": "P-1", "property": "point defect", "of": {"defect": "O vacancy", "site": ["O", "2i", 0.08, 0.9152, 0.2852]}, "method": {"name": "r²SCAN+rVV10 supercell at one k-point, searched from several starting structures in PBEsol, corrected for its size, and set against HSE06's band edges", "program": "VASP 6.6.1, with our DFT code for the band edges and the permittivity, and pydefect 0.10.1 for the correction", "known_error": "Seven anion vacancies' levels were 0.6 eV from measured ones on average; formation energies were 0.5 eV off for Schottky and Frenkel pairs, nearly all in halides, and a like calculation of neutral oxygen vacancies was 0.8 eV off."}, "notes": ["Only the nearest neighbours are listed, so longer bonds may be left out.", "The remaining notes are on the crystal's structure and ground state.", "r²SCAN+rVV10 puts Cu's and Ag's filled d levels too high, so such a compound's gap is typically 0.6 to 1.1 eV too narrow, and can close."], "caution": "Some of these results are doubtful; see the notes after them.", "structure": {"cell": {"a": 5.419, "b": 10.325, "c": 14.999, "alpha": 73.44, "beta": 87.53, "gamma": 83.77}, "sites": [["Ag", "2i", 0.1696, 0.0417, 0.3881], ["C", "2i", 0.0252, 0.3615, 0.0094], ["C", "2i", 0.0862, 0.3774, 0.5635], ["C", "2i", 0.1164, 0.5436, 0.4143], ["C", "2i", 0.1485, 0.586, 0.9347], ["C", "2i", 0.1706, 0.446, 0.9452], ["C", "2i", 0.1985, 0.6913, 0.6297], ["C", "2i", 0.2061, 0.4204, 0.4769], ["C", "2i", 0.2249, 0.811, 0.8236], ["C", "2i", 0.2452, 0.7846, 0.1863], ["C", "2i", 0.2658, 0.8386, 0.2726], ["C", "2i", 0.3011, 0.6755, 0.8659], ["C", "2i", 0.3329, 0.884, 0.0961], ["C", "2i", 0.3813, 0.8855, 0.7575], ["C", "2i", 0.4024, 0.6062, 0.6146], ["C", "2i", 0.4236, 0.3395, 0.4525], ["C", "2i", 0.4633, 0.3718, 0.1621], ["C", "2i", 0.4715, 0.2004, 0.498], ["O", "2i", 0.08, 0.9152, 0.2852], ["O", "2i", 0.4632, 0.8029, 0.3149], ["N", "2i", 0.1585, 0.8212, 0.5805], ["N", "2i", 0.3246, 0.8751, 0.516], ["N", "2i", 0.3231, 0.298, 0.2274], ["N", "2i", 0.4028, 0.1686, 0.2685], ["H", "2i", 0.044, 0.2542, 0.0147], ["H", "2i", 0.0468, 0.8599, 0.8379], ["H", "2i", 0.0566, 0.6565, 0.6818], ["H", "2i", 0.157, 0.2856, 0.6151], ["H", "2i", 0.2029, 0.5757, 0.3463], ["H", "2i", 0.298, 0.4028, 0.9012], ["H", "2i", 0.3311, 0.9921, 0.7233], ["H", "2i", 0.3444, 0.1475, 0.5498], ["H", "2i", 0.3818, 0.4746, 0.1303], ["H", "2i", 0.4188, 0.4997, 0.6534], ["F", "2i", 0.0109, 0.7606, 0.173], ["F", "2i", 0.1768, 0.9978, 0.0734], ["F", "2i", 0.3426, 0.8285, 0.0251], ["F", "2i", 0.3918, 0.665, 0.1962], ["F", "2i", 0.4409, 0.0831, 0.8937]], "relaxed_in": "r²SCAN+rVV10", "starting_structure": "a measured one from the Crystallography Open Database"}, "values": {"stable_charges": null, "transition_levels": null, "formation_energy_with_fermi_level_at_valence_band_top_eV": null, "formation_energy_with_fermi_level_in_mid_gap_eV": null}, "ground_state": {"method": "r²SCAN+rVV10", "program": "our DFT code", "energy_above_hull_meV_per_atom": 345, "magnetic_order": "none"}, "notes_on_the_results": {"notes": ["Charges from +2 to −2 were calculated, in a supercell of 156 atoms whose images lie 10.8 Å apart. There, at one mean-value k-point, away from Γ, VASP relaxed ten defect structures with PBEsol, and then, with r²SCAN+rVV10, the best at each charge that the defect held. A relaxation stops, often at its first step in the second functional, once it is predicted to gain under 4 meV more in the first or 8 meV in the second, and that gain is counted. One that runs out of steps may have up to 50 meV left. The size correction (after Kumagai and Oba) uses a static permittivity of 3.1 to 4.7 by axis. Of two sites it is on the one that is lowest at a charge of 0, by 0.82 eV in PBEsol. Its other charges were started only there, and on another site its levels may differ.", "The band edges are HSE06's, by our DFT code, 2.8 eV apart. Aligned by the mean electrostatic potential, HSE06's valence-band top lies 0.79 eV below r²SCAN+rVV10's, and its conduction-band bottom 0.37 eV above r²SCAN+rVV10's, whose gap is 1.66 eV with the supercell's settings. Unless it is said below, a deep level stays put while those edges move, so its depth changes by that edge's shift.", "The defect's levels aren't settled, since at a charge of +2 a run didn't finish or didn't settle.", "The study goes on without counting those runs of the defect, so none of the numbers below is settled. As the Fermi level rises through the gap, the defect's charge goes from +1 to 0. (+1/0) lies 0.87 eV above the valence-band top and 1.95 eV below the conduction-band bottom.", "At a charge of 0, one F atom nearby moves 1.4 Å towards the site, and then has 1 C at 1.37 Å, while 3 other F atoms move 0.8 to 1.1 Å. At a charge of +1, with one unpaired electron and 58% of the atoms' spin on one Ag, one O and one C, one F atom nearby moves 1.7 Å towards the site, and then has 1 C at 1.35 Å, while 2 other F atoms move 1.1 to 1.3 Å.", "Formation energy, not settled: 1.80 eV with the Fermi level in mid-gap (0.93 eV at the valence-band top and 1.80 eV at the conduction-band bottom), with a chemical potential, counted from the element at 0 K, of −2.08 eV for O, in equilibrium with elemental C and solid CO₂ from the Materials Project. By these energies the crystal can't form from F₂, H₂, N₂ and O₂ at 1000 K and 1 bar (−1.09 eV for F, −0.71 eV for H, −1.03 eV for N and −1.10 eV for O), so, of the growths that its competing phases allow, the one that needs the least of those gases is taken, whether or not it is the best. These energies put the crystal 342 meV per atom above its competing phases of other formulas, so it is taken as level with them, which narrows the chemical potentials' range or fixes them.", "At a charge of +1 the defect can capture an electron from the conduction-band bottom, which frees 1.95 eV. Its luminescence isn't settled, since its levels aren't, so these numbers are only for information. The atoms then move, by 4.7 amu^½ Å in mass-weighted distance, and give 0.43 eV to phonons, so the emission peaks at 1.52 eV. Of that relaxation, 0.11 eV is the correction for the cell's size, mostly for the ions' polarisation beyond it. The motion and its forces are only those within the cell. By the forces that set off that motion, the phonons' mean energy is 79 meV, and so the Huang–Rhys factor is 5.5. That makes the band 0.44 eV wide at half its height in the cold, and 0.46 eV at 300 K. The two states' parabolas cross 1.3 eV up, which is the classical barrier to capture without light. Any error in HSE06's gap passes into these energies.", "At a charge of +2 at least one starting structure didn't settle, or rearranged the whole cell, and is left out.", "The remaining notes are on the crystal's structure and ground state.", "Its volume ends 7% smaller than in the measured structure from which it began. The calculation leaves out thermal and zero-point expansion."]}, "run_times": {"this_property": ["Our DFT code, r²SCAN single point, 2 runs (78 atoms): 12 s (18 k-points) and 31 s (60 k-points) on 16 vCPUs (AMD EPYC).", "Our DFT code, r²SCAN single point with band energies, 3 runs (78 atoms): from 19 s (30 k-points, bands at 4 k-points) to 37 s (18 k-points, bands at 57 k-points) on 16 vCPUs, summing to 84 s.", "Our DFT code, HSE06 single point (78 atoms, 8 k-points): 3.4 min on 32 vCPUs (Intel Xeon).", "Our DFT code, r²SCAN DFPT Γ-point phonons, permittivity and Born charges with their ground state (78 atoms, 24 k-points, further k-points of its own for the field's response): 9.3 min on 16 vCPUs (AMD EPYC).", "pydefect, finite-size charge corrections, 10 runs: 2 to 4 s each on 4 vCPUs, summing to 32 s.", "Its runs, timed or not, include those on the perfect crystal, and any on an element, but not those behind its hull of competing phases."]}}